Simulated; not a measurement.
{"formula": "CsNa2Au3Sb2", "space_group": "R-3m", "property": "Mössbauer parameters", "of": {"nucleus": "121Sb"}, "method": {"name": "r²SCAN+rVV10", "program": "dft", "known_error": "In our tests its isomer shifts missed 16 measured ones by 0.5 mm/s on average, and its quadrupole couplings missed 83 measured ones of various elements, three of them Sb's, by 10% in the median."}, "notes": ["The parameters are for atoms at rest. Velocities are for the γ ray of 37.13 keV. The coupling is eQVzz, for the ground level's tabulated quadrupole moment Q of −543 mb (Stone, IAEA, INDC(NDS)-0833, 2021).", "The isomer shift is against InSb, from the density at the nucleus by a straight line that is fitted to the measured shifts of 16 sites. In our tests that line put InSb itself at +0.47 mm/s, and not at zero. How well it ranks similar crystals hasn't been tested.", "Spin–orbit coupling is left out, which can move the gradients at and beside Au and Sb. In our tests it moved some heavy elements' by next to nothing, and Bi's in Bi₂Se₃ by over half.", "The remaining notes are on the crystal's structure and ground state.", "The ground state's two gaps alone don't show whether spin–orbit coupling has inverted the bands.", "Without spin–orbit coupling, a narrow gap in r²SCAN+rVV10 of a compound of Sb, Te, Hg or Tl can be too wide as well as too narrow.", "With spin–orbit coupling a gap in r²SCAN+rVV10 is usually too narrow, unless the bands are inverted, so it needn't be nearer the real one than the gap without."], "values": {"sites": {"Sb": {"isomer_shift_mm_per_s": 0.43, "quadrupole_coupling_mm_per_s": -2.4, "Vzz_1e21_V_per_m2": 5.46, "asymmetry": 0, "Vzz_axis": "along c"}}}, "structure": {"cell": {"a": 5.943, "c": 21.795}, "sites": [["Cs", "3a", 0, 0, 0], ["Na", "6c", 0, 0, 0.4246], ["Au", "9d", 0.5, 0, 0.5], ["Sb", "6c", 0, 0, 0.2616]], "relaxed_in": "r²SCAN+rVV10", "starting_structure": "a calculated one, made by putting other elements into a structure from the Materials Project or the Crystallography Open Database and relaxing it with the learned potential PET-OMat"}, "ground_state": {"method": "r²SCAN+rVV10", "program": "dft", "energy_above_hull_meV_per_atom": 16, "magnetic_order": "none"}, "notes_on_the_results": {"notes": ["By Löwdin's projections, Sb's valence shell holds 1.67 s and 3.94 p electrons, of which the p orbital along the axis of Vzz holds 1.27 electrons, and the two across it 1.34 each on average. These counts move charge from anions to cations, so they compare only between sites with like neighbours, and to about 0.03 electron. In our tests an imbalance of under 0.2 electron followed the gradient poorly. In a few test crystals an s electron was worth about −19 mm/s of shift, and a p electron +1."]}, "run_times": {"this_property": ["r²SCAN+rVV10 single point with electric field gradients (8 atoms, 196 k-points): 32 s on 4 vCPUs (Intel Xeon).", "r²SCAN+rVV10 single point (8 atoms, 196 k-points): 35 s on 4 vCPUs (Intel Xeon).", "Together these used 4.5 vCPU-minutes."]}}